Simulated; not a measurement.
{"formula": "KGdTe2", "space_group": "R-3m", "property": "effective masses", "method": {"name": "r²SCAN+rVV10 without spin–orbit coupling or phonons, as the bare bands' conductivity masses, averaged over each edge's carriers at 300 K", "program": "The DFT code and BoltzTraP2 26.3.1", "known_error": "We have no test on magnets, whose masses depend strongly on the functional."}, "notes": ["A carrier's mass is the harmonic mean over directions.", "The distance to the next band is the least at one k-point, among the states within 0.1 eV of the edge.", "The masses are averaged over magnetic domains.", "Spin–orbit coupling on its heavy atoms can change the masses markedly.", "The moments are held in their order, which a real crystal may have lost at 300 K. Another order, even of nearly the same energy, can halve or double a heavy mass.", "The remaining notes are on the crystal's structure and ground state.", "The gap in r²SCAN+rVV10 is typically 20 to 30% too narrow, by our tests.", "With spin–orbit coupling a gap in r²SCAN+rVV10 is usually too narrow, so it needn't be nearer the real one than the gap without.", "r²SCAN+rVV10 can choose the wrong magnetic order, or give one to a crystal that really has none."], "structure": {"cell": {"a": 4.501, "c": 24.287}, "sites": [["K", "3a", 0, 0, 0], ["Gd", "3b", 0, 0, 0.5], ["Te", "6c", 0, 0, 0.2378]], "relaxed_in": "r²SCAN+rVV10", "starting_structure": "a measured one from the Crystallography Open Database"}, "values": {"electron_mass_mₑ": 0.63, "electron_masses_by_direction_mₑ": {"in the ab plane": 0.55, "along c": 0.86}, "electron_density_of_states_mass_mₑ": 1.1, "effective_density_of_conduction_states_at_300_K_per_cm3": 2.8e+19, "distance_to_the_next_conduction_band_of_its_spin_eV": 0.02, "hole_mass_mₑ": 0.6, "hole_masses_by_direction_mₑ": {"in the ab plane": 0.44, "along c": 2.4}, "hole_density_of_states_mass_mₑ": 1.1, "effective_density_of_valence_states_at_300_K_per_cm3": 2.8e+19, "distance_to_the_next_valence_band_of_its_spin_eV": 0.0}, "ground_state": {"method": "r²SCAN+rVV10", "program": "dft", "energy_above_hull_meV_per_atom": 0, "magnetic_order": "antiferromagnetic"}, "notes_on_the_results": {"notes": ["The magnetic cell is twice as large as the crystal's primitive cell. That folds the bands, so the next band can be the same one, brought from another wavevector."]}, "run_times": {"this_property": ["r²SCAN+rVV10 single point with band energies, 6 runs (8 atoms, 128 k-points, spin-polarised): from 12 s (bands at 67 k-points) to 25 s (bands at 320 k-points) on 16 vCPUs, summing to 1.8 min.", "BoltzTraP2, band interpolation and Boltzmann transport (8 atoms, 24 bands, 646 irreducible k-points): 47 s on 4 vCPUs (AMD EPYC).", "Together these used 32 vCPU-minutes."]}}